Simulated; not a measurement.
{"formula": "Y3In5", "space_group": "Cmcm", "property": "orbital make-up of the electronic states", "method": {"name": "r²SCAN, with Löwdin's projections of the states", "program": "our DFT code", "known_error": "In our tests on 61 crystals, our DFT code and VASP agreed within 0.05 eV on a centre and 1 point on a share nine times in ten, but another choice of orbitals often changes a share by 10 to 60% of itself, and typically moves a centre by 0.1 eV, or by 0.3 for an early metal's d and 0.7 for a metal's p."}, "notes": ["Our DFT code projects the states on free atoms' orbitals, made orthogonal by Löwdin's method, and our own script averages over energy, so counts and shares are approximate.", "A shell's centre is the mean energy of the middle 80% of its filled states, over all its element's atoms, and its marks are the means around their 10% and 90% points. Its count includes its share of the bonds, so a formally empty shell has one too.", "Energies are from the Fermi level, and states are counted down to −17 eV. A shell may have gaps between its marks, so its centre is a mean and needn't be a level. Weight in a distant band can pull a mark far out, and the centre too.", "Densities of states are of both spins, and are converged to about 5%, except beside narrow peaks and in dips. Those at the Fermi level are averaged over about 0.1 eV, so beside a steep edge they take in its tail.", "The rest of the states lies in shells that aren't named, such as most elements' outer s, or in no orbital, as between the atoms. Most metals' empty p shells aren't projected on, so their neighbours' counts and shares take in part of that weight.", "The d shell of Y is wide enough to take in part of the neighbours' states, so its weight in the filled states and at the Fermi level can be too high.", "These states are calculated without spin–orbit coupling, which would split In 5p."], "values": {"filled_shells": {"Y 4d": {"electrons_per_atom": 2.1, "centre_eV": -1.81, "lower_mark_eV": -5.5, "upper_mark_eV": -0.3}, "In 5s": {"electrons_per_atom": 1.1, "centre_eV": -5.6, "lower_mark_eV": -8.3, "upper_mark_eV": -2.4}, "In 5p": {"electrons_per_atom": 2.1, "centre_eV": -2.53, "lower_mark_eV": -6.5, "upper_mark_eV": -0.6}}, "states_at_the_fermi_level_per_eV_per_atom": 0.48, "mean_states_per_eV_per_atom_in_ranges_from_the_fermi_level": {"−1.5 to 0 eV": 0.63, "−0.3 to 0 eV": 0.53, "0 to 0.3 eV": 0.45, "0 to 1.5 eV": 0.45}, "shares_at_the_fermi_level_percent": {"Y 4d": 57, "In 5p": 35, "In 5s": 4, "the rest": 3}, "states_at_the_fermi_level_per_eV_per_atom_of_its_element": {"Y 4d": 0.74, "In 5s": 0.032, "In 5p": 0.27}}, "structure": {"cell": {"a": 9.879, "b": 8.059, "c": 10.364}, "sites": [["Y", "4c", 0, 0.1259, 0.25], ["Y", "8e", 0.2969, 0, 0], ["In", "4c", 0, 0.5097, 0.25], ["In", "8f", 0, 0.1904, 0.5467], ["In", "8g", 0.2156, 0.7918, 0.25]], "relaxed_in": "r²SCAN", "starting_structure": "a calculated one from the Materials Project"}, "ground_state": {"method": "r²SCAN", "program": "our DFT code", "energy_above_hull_meV_per_atom": 0, "magnetic_order": "none"}, "notes_on_the_results": {"notes": ["Within 1.5 eV of the Fermi level the density of states, per eV and atom and averaged over about 0.1 eV, is highest (0.84) at −1.45 eV. It stays above half of that from −2.48 to +0.97 eV, which reaches beyond those 1.5 eV. Within 1.5 eV of the Fermi level it is lowest (0.25) at +1.10 eV."]}, "run_times": {"this_property": ["Our DFT code, r²SCAN single point with density of states (16 atoms, 144 k-points, 847-point k-mesh for the density of states): 47 s on 16 vCPUs (AMD EPYC)."]}}